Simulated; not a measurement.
{"formula": "Sr3V2O8", "space_group": "R-3m", "property": "phonon spectrum", "method": {"name": "harmonic phonons by finite displacements in r²SCAN", "program": "Our DFT code for the forces and phonopy 4.13 for the interpolation, with our own scripts for the force constants and sums", "known_error": "In our tests of r²SCAN, 11 of 136 crystals with a measured structure had an imaginary mode, and in 7 crystals whose lowest mode was at 20i to 73i cm⁻¹, VASP's lay within 9 cm⁻¹ of it."}, "notes": ["The force constants are from frozen waves at 4 distinct wavevectors, on a superlattice that is at least 11 Å across.", "The LO–TO splitting is from Born charges and ε∞ found by perturbation theory in our DFT code with r²SCAN.", "The optical frequencies at Γ are without the shift of the longitudinal modes.", "The zone's boundary is listed only where a wave doubles the cell.", "The dispersion's lines are in the reciprocal axes of the conventional cell, and run from Γ up to the wave that doubles the primitive cell. A point with * is interpolated, which is least sure for the lowest branches, and can make a real mode imaginary. At ζ = 0 the longitudinal modes have their shift for that direction.", "A negative frequency is an imaginary one.", "Wavevectors q are in the reciprocal axes of the conventional cell.", "The remaining notes are on the crystal's structure and ground state.", "In our tests on thirteen oxides of pentavalent V, the gap in r²SCAN was from 13% narrower than the measured one to 30% wider, and more often wider."], "caution": "Some of these results are doubtful; see the notes after them.", "values": {"has_imaginary_modes": true, "most_imaginary_frequency_cm-1": -67, "most_imaginary_at": "Γ", "highest_frequency_cm-1": 973, "optical_frequencies_at_gamma_cm-1": [-67, 13, 13, 74, 96, 96, 114, 114, 139, 139, 140, 166, 170, 170, 182, 182, 212, 224, 329, 329, 354, 354, 373, 373, 384, 395, 395, 436, 804, 804, 810, 810, 850, 872, 883, 900], "highest_longitudinal_frequency_at_gamma_cm-1": 973, "frequencies_at_zone_boundary_cm-1": {"q = (0, 0, 3/2)": [-66, -42, -42, 60, 60, 64, 64, 73, 122, 122, 131, 131, 134, 151, 162, 162, 170, 185, 185, 212, 241, 337, 337, 363, 363, 370, 370, 390, 390, 426, 434, 800, 800, 814, 814, 873, 876, 888, 973], "q = (0, 1/2, 1)": [-19, 66, 77, 80, 82, 87, 87, 109, 125, 136, 140, 143, 164, 165, 168, 192, 198, 203, 210, 211, 233, 315, 338, 345, 349, 354, 369, 384, 384, 395, 420, 802, 813, 832, 847, 874, 876, 901, 916], "q = (1/2, 0, 1/2)": [-6, 66, 69, 74, 82, 85, 107, 119, 125, 126, 139, 140, 144, 170, 179, 189, 198, 208, 210, 217, 227, 308, 324, 333, 355, 355, 378, 382, 399, 408, 417, 800, 813, 836, 836, 870, 876, 887, 923]}, "dispersion_cm-1": {"(ζ, 0, 0)": {"ζ = 0": [-67, 0, 0, 0, 13, 36, 74, 96, 114, 114, 139, 139, 140, 158, 166, 170, 170, 182, 212, 224, 233, 329, 329, 354, 357, 373, 373, 384, 395, 395, 436, 804, 804, 810, 850, 872, 883, 900, 912], "ζ = 3/4*": [-25, 47, 60, 62, 70, 88, 94, 106, 116, 125, 128, 138, 154, 159, 162, 171, 180, 191, 196, 210, 232, 330, 334, 352, 358, 362, 377, 387, 391, 408, 422, 800, 814, 815, 844, 868, 875, 883, 946], "ζ = 3/2": [-19, 66, 77, 80, 82, 87, 87, 109, 125, 136, 140, 143, 164, 165, 168, 192, 198, 203, 210, 211, 233, 315, 338, 345, 349, 354, 369, 384, 384, 395, 420, 802, 813, 832, 847, 874, 876, 901, 916]}, "(ζ, ζ, 0)": {"ζ = 0": [-67, 0, 0, 0, 13, 36, 74, 96, 114, 114, 139, 139, 140, 158, 166, 170, 170, 182, 212, 224, 233, 329, 329, 354, 357, 373, 373, 384, 395, 395, 436, 804, 804, 810, 850, 872, 883, 900, 912], "ζ = 1/3*": [35, 44, 68, 92, 94, 97, 116, 122, 123, 135, 138, 150, 157, 167, 170, 187, 193, 203, 212, 214, 221, 319, 331, 347, 360, 361, 372, 374, 375, 403, 415, 804, 807, 843, 849, 871, 883, 891, 905], "ζ = 1/2": [-19, 66, 77, 80, 82, 87, 87, 109, 125, 136, 140, 143, 164, 165, 168, 192, 198, 203, 210, 211, 233, 315, 338, 345, 349, 354, 369, 384, 384, 395, 420, 802, 813, 832, 847, 874, 876, 901, 916]}, "(0, 0, ζ)": {"ζ = 0": [-67, 0, 0, 0, 13, 13, 74, 96, 96, 114, 114, 139, 139, 140, 168, 170, 170, 182, 182, 224, 273, 329, 329, 354, 354, 373, 373, 395, 395, 411, 436, 804, 804, 810, 810, 872, 879, 883, 973], "ζ = 3/4*": [-66, -28, -28, 33, 33, 73, 82, 83, 83, 120, 120, 136, 136, 145, 165, 165, 175, 184, 184, 216, 260, 333, 333, 359, 359, 371, 371, 393, 393, 417, 437, 801, 801, 812, 812, 869, 881, 885, 973], "ζ = 3/2": [-66, -42, -42, 60, 60, 64, 64, 73, 122, 122, 131, 131, 134, 151, 162, 162, 170, 185, 185, 212, 241, 337, 337, 363, 363, 370, 370, 390, 390, 426, 434, 800, 800, 814, 814, 873, 876, 888, 973]}}, "density_of_states": {"bin_width_cm-1": 50, "percent_of_modes": [3, 12, 15, 14, 8, 0, 7, 14, 4, 0, 0, 0, 0, 0, 0, 0, 9, 9, 2, 0], "percent_imaginary": 1.2}, "mean_frequency_cm-1": null, "zero_point_energy_meV_per_atom": null, "vibrational_entropy_J_per_K_mol_atoms": null, "isochoric_heat_capacity_J_per_K_mol_atoms": null}, "structure": {"cell": {"a": 5.609, "c": 20.119}, "sites": [["Sr", "3a", 0, 0, 0], ["Sr", "6c", 0, 0, 0.202], ["V", "6c", 0, 0, 0.4061], ["O", "6c", 0, 0, 0.3219], ["O", "18h", 0.1659, 0.8341, 0.5652]], "relaxed_in": "r²SCAN", "starting_structure": "a calculated one from the Open Quantum Materials Database"}, "ground_state": {"method": "r²SCAN", "program": "our DFT code", "energy_above_hull_meV_per_atom": 0, "magnetic_order": "none"}, "notes_on_the_results": {"notes": ["There are imaginary modes at 4 of the 4 wavevectors that were calculated. The lowest calculated mode is 67i cm⁻¹ at Γ. It has 100% of its kinetic energy on O, and moves the atoms mostly perpendicular to c. O moves furthest. So the crystal would distort at 0 K, unless zero-point motion prevents it. Heat can make such a structure stable, which harmonic phonons can't show.", "The sums over the modes don't count as values, since they need every mode to be real. With every imaginary mode, which is 1.2% of all, taken as a real one of the same size, the sums over the zone give a mean frequency of 342 cm⁻¹, a zero-point energy of 63.6 meV per atom, and at 298 K an entropy of 25.5 and a heat capacity of 19.3 J/(K·mol of atoms). The lowest gap in the spectrum runs from 273 to 308 cm⁻¹.", "The remaining notes are on the crystal's structure and ground state.", "The crystal's relaxation began in space group C2 with 13 atoms in the primitive cell, and ended within 0.03 Å of the higher symmetry of space group R-3m."]}, "run_times": {"this_property": ["Our DFT code, r²SCAN single point, 13 runs (13 atoms, 4×4×4 k-mesh): 10 to 19 s each on 4 vCPUs (AMD EPYC), summing to 3.5 min.", "Our DFT code, r²SCAN single point, 32 runs (26 atoms, 32 k-points): 11 to 24 s each on 16 vCPUs (AMD EPYC), summing to 7.7 min.", "Our DFT code, r²SCAN DFPT permittivity and Born charges with their ground state (13 atoms, 48 k-points, further k-points of its own for the field's response): 13 s on 16 vCPUs (AMD EPYC).", "phonopy, phonon spectrum and thermal properties from given force constants (13 atoms): 6 s on 4 vCPUs (AMD EPYC).", "phonopy, phonon density of states from given force constants (13 atoms): 4 s on 4 vCPUs (AMD EPYC).", "phonopy, phonon dispersion from given force constants (13 atoms): 2 s on 4 vCPUs (AMD EPYC).", "Together these used 2.4 vCPU-hours."]}}